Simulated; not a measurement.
{"formula": "YPO4", "space_group": "I4_1/amd", "property": "point defect", "of": {"defect": "interstitial Y"}, "method": {"name": "r²SCAN supercell at one k-point, searched from several starting structures in PBEsol, corrected for its size, and set against HSE06's band edges", "program": "VASP 6.6.1, with our DFT code for the band edges and the permittivity, and pydefect 0.10.1 for the correction", "known_error": "This sort of defect wasn't checked systematically, but donors' levels deeper than 0.1 eV were 0.4 eV from measured ones on average, and anion vacancies' 0.6 eV; formation energies were 0.5 eV off for Schottky and Frenkel pairs, nearly all in halides, and a like calculation of neutral oxygen vacancies was 0.8 eV off."}, "notes": ["Charges from +3 to −3 were calculated, in a supercell of 72 atoms whose images lie 9.8 Å apart. There, at one mean-value k-point, away from Γ, VASP relaxed 28 defect structures with PBEsol, and then, with r²SCAN, the best at each charge that the defect held. A relaxation stops, often at its first step in the second functional, once it is predicted to gain under 4 meV more in the first or 8 meV in the second, and that gain is counted. One that runs out of steps may have up to 50 meV left. The size correction (after Kumagai and Oba) uses a static permittivity of 8.2 to 9.3 by axis.", "The remaining notes are on the crystal's structure and ground state.", "The gap in r²SCAN is typically 20 to 30% too narrow, by our tests."], "caution": "The crystal's structure or ground state is in some doubt; see the notes after the results.", "values": {"host_band_gap_eV": 7.82, "stable_charges": [3, 1, -1, -3], "transition_levels": [{"charges": "+3/+1", "above_valence_band_eV": 4.01, "below_conduction_band_eV": 3.81}, {"charges": "+1/-1", "above_valence_band_eV": 5.19, "below_conduction_band_eV": 2.63}, {"charges": "-1/-3", "above_valence_band_eV": 6.05, "below_conduction_band_eV": 1.77}], "formation_energy_with_fermi_level_at_valence_band_top_eV": {"+3": -5.41, "+2": -1.26, "+1": 2.6, "0": 8.23, "-1": 12.99, "-2": 19.56, "-3": 25.09}, "formation_energy_with_fermi_level_in_mid_gap_eV": 6.32, "growth_for_these_energies": {"favours_the_defect": "most", "chemical_potentials_from_elements_at_0_K_eV": {"Y": -3.66}, "in_equilibrium_with": ["solid Y₂O₃ from the Materials Project", "solid YP from the Materials Project"]}, "opposite_growth": {"chemical_potentials_from_elements_at_0_K_eV": {"Y": -10.29}, "in_equilibrium_with": ["O₂ gas at 1000 K and 1 bar", "solid YP₃O₉ from the Materials Project"], "adds_to_formation_energy_eV": 6.63}, "capture_of_a_carrier": {"charge_before": 2, "captures": "electron", "zero_phonon_line_eV": 3.96, "relaxation_energy_eV": 2.18, "mean_phonon_energy_meV": 31, "huang_rhys_factor": null, "classical_barrier_to_nonradiative_capture_eV": 0.36, "emission_peak_if_radiative_eV": 1.78, "emission_width_at_300_K_eV": 0.83}}, "structure": {"origin_choice": 2, "cell": {"a": 6.904, "c": 6.026}, "sites": [["Y", "4a", 0, 0.75, 0.125], ["P", "4b", 0, 0.25, 0.375], ["O", "16h", 0, 0.0754, 0.2157]], "relaxed_in": "r²SCAN", "starting_structure": "a measured one from the Crystallography Open Database"}, "ground_state": {"method": "r²SCAN", "program": "our DFT code", "energy_above_hull_meV_per_atom": 0, "magnetic_order": "none"}, "notes_on_the_results": {"notes": ["Aligned by the mean electrostatic potential, HSE06's valence-band top lies 0.83 eV below r²SCAN's, and its conduction-band bottom 0.38 eV above r²SCAN's, whose gap is 6.61 eV with the supercell's settings. Unless it is said below, a deep level stays put while those edges move, so its depth changes by that edge's shift.", "The level (+3/+1) takes more than one electron at once (negative U), and there the charge +2 lies 0.14 eV higher. The level (+1/−1) takes more than one electron at once (negative U), and there the charge 0 lies 0.43 eV higher. The level (−1/−3) takes more than one electron at once (negative U), and there the charge −2 lies 0.52 eV higher.", "At a charge of +3, it has 7 O at 2.14 to 2.56 Å. At a charge of +1, it has 4 O at 1.96 to 2.30 Å, and one P atom has moved 1.4 Å away from it. At a charge of −1, it has 5 O at 2.09 to 2.54 Å and 1 P at 2.55 Å, and one P atom has moved 1.4 Å away from it. At a charge of −3, it has 5 O at 2.07 to 2.35 Å, and one P atom has moved 1.9 Å away from it.", "From its element at 0 K, whatever else that would form, it costs 3.66 eV less.", "At a charge of +2 the defect can capture an electron from the conduction-band bottom, which frees 3.96 eV. The atoms then move, and give 2.18 eV to phonons, so the emission peaks at 1.78 eV. Of that relaxation, 0.30 eV is the correction for the cell's size, mostly for the ions' polarisation beyond it. The motion and its forces are only those within the cell. By the forces that set off that motion, the phonons' mean energy is 31 meV, and so the Huang–Rhys factor is 71. That makes the band 0.61 eV wide at half its height in the cold, and 0.83 eV at 300 K. The two states' parabolas cross 0.36 eV up, which is the classical barrier to capture without light. Any error in HSE06's gap passes into these energies. This capture is at the level (+2/+1), 3.86 eV above the valence-band top and 3.96 eV below the conduction-band bottom. That isn't among the levels above, since the state at a charge of +2 misses being stable by 0.14 eV where it comes nearest. In that state, with one unpaired electron and 55% of the atoms' spin on one Y, it has 7 O at 2.21 to 2.63 Å. Stiff modes rule the phonons' mean energy, and far softer ones may rule the atoms' motion, so that Huang–Rhys factor can't be trusted. The electron is taken from its band's edge, though by this method it first traps itself in this crystal, by 0.53 eV, which would lower the zero-phonon line by as much. In our tests in GaN, this method's emission peaks were 0.15 to 0.9 eV too low.", "At charges of −1 and −3, besides the usual starting structures, one of the structures began with this Y in the void that it takes at a charge of +1, and two in other voids that were used for the positive charges. In r²SCAN the best structure at −3 came from such a starting structure. Each new best structure was then relaxed at the charges beside its own too, and that led to the best at −1 and −2. At −1, −2 and −3, r²SCAN relaxed more than one structure, and the first was kept unless another lay over 0.05 eV lower, both with and without the size correction.", "O₂ is taken as no richer than at 1000 K and 1 bar, and all else is at 0 K. With the Fermi level less than 1.80 eV above the valence-band top its energy is below zero, so it would form until it had pushed the Fermi level back.", "The size correction reaches 2.7 eV, so the energy at a charge of +3 is less sure. Each charge's spin was chosen at a k-point that splits degenerate levels, and in PBEsol unless another came close there, so a higher one may be the true one. Only its likeliest places were calculated, so a lower one may have been missed. Only the nearest neighbours are listed, so longer bonds may be left out. Where Y has a partly filled d shell, its levels are less sure, since r²SCAN misplaces such a shell. HSE06 often makes so wide a gap too narrow, by a few tenths of an eV or, in the widest, by over 2 eV, so levels may lie further from one edge or both than is given, and one just inside the true gap may be missed. The edges' error also passes into the formation energies of charged states, and of those with a shallow or localised carrier.", "The remaining notes are on the crystal's structure and ground state.", "Learned potentials relaxed some other structures of this formula and put them higher, and DFT didn't calculate them, so one may still be lower."]}, "run_times": {"this_property": ["Our DFT code, r²SCAN single point (12 atoms, 4×4×4 k-mesh): 6 s on 4 vCPUs (AMD EPYC).", "Our DFT code, HSE06 single point with band energies (12 atoms, 32 k-points, bands at 3 k-points): 19 s on 16 vCPUs (AMD EPYC).", "Our DFT code, r²SCAN single point with band energies (12 atoms, 5×5×5 k-mesh, bands at 4 k-points): 7 s on 4 vCPUs (AMD EPYC).", "Our DFT code, r²SCAN DFPT Γ-point phonons, permittivity and Born charges with their ground state (12 atoms, 4×4×4 k-mesh, further k-points of its own for the field's response): 24 s on 16 vCPUs (Intel Xeon).", "pydefect, finite-size charge corrections, 37 runs: 2 to 4 s each on 4 vCPUs, summing to 96 s.", "Its runs, timed or not, include those on the perfect crystal, and any on an element, but not those behind its hull of competing phases."]}}